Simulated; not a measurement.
{"formula": "YbAs", "space_group": "Fm-3m", "property": "relaxed structure and ground state", "method": {"name": "vdW-DF3-opt2", "program": "VASP 6.6.1", "in_general": "The crystal is relaxed with density functional theory in VASP, a plane-wave PAW code, using vdW-DF3-opt2, a nonlocal van der Waals functional, with spin. DFT starts from a learned potential's guess (PET-MAD or PET-OMat) where that lies near the starting structure, and from the starting structure too where the guess goes far. A few collinear magnetic orders are tried wherever a moment survives, and the relaxation keeps the starting symmetry unless such an order lowers it. All this is at 0 K, for perfectly ordered crystals, without zero-point energy, spin–orbit coupling or a Hubbard U. VASP gives the energies, forces and stresses, and our own optimiser moves the atoms and the cell, with the stress corrected for the finite cutoff."}, "notes": ["Yb's 4f electrons are in the valence. Functionals often place such levels poorly, and we haven't tested vdW-DF3-opt2 on them."], "values": {"volume_Å3_per_atom": 23.75, "density_g_per_cm3": 8.67, "formation_energy_eV_per_atom": -1.195, "band_gap_eV": 0.0, "magnetic_order": "none"}, "structure": {"cell": {"a": 5.749}, "sites": [["Yb", "4a", 0, 0, 0], ["As", "4b", 0.5, 0.5, 0.5]], "relaxed_in": "vdW-DF3-opt2", "starting_structure": "a measured one from the Crystallography Open Database", "before_relaxation": {"space_group": "Fm-3m", "cell": {"a": 5.698}, "sites": [["Yb", "4a", 0, 0, 0], ["As", "4b", 0.5, 0.5, 0.5]]}}, "measured": ["Measured at an unlisted temperature: a = 5.698 Å (Wyckoff, Crystal Structures, volume 1, 1963; COD 9008770). The relaxed volume is 2.7% larger."], "notes_on_the_results": {"notes": ["Relaxed YbAs: space group Fm-3m, 2 atoms in the primitive cell, 23.75 Å³ per atom, 8.67 g/cm³", "Neighbours: Yb has 6 As at 2.87 Å [YbAs₆ octahedron]. As has 6 Yb at 2.87 Å.", "DFT ends in this structure both from the starting structure and from a learned potential's guess.", "Formation energy: −1.195 eV per atom, from fcc Yb (space group Fm-3m) and grey As (space group R-3m).", "Magnetism: no moments. No lower state came from starting with parallel spins.", "Band gap (vdW-DF3-opt2): none, so it is a metal. The density of states at the Fermi level, averaged over about 0.1 eV, is 1.57 per eV per atom."]}, "run_times": {"this_calculation": ["VASP, vdW-DF3-opt2 single point, 4 runs (2 atoms, light settings): from 22 s (5×5×5 k-mesh, spin-polarised) to 32 s (1,024 k-points, spin-polarised) on 16 vCPUs, summing to 1.8 min.", "The learned potential PET-OMat, finite-difference Hessian to precondition DFT's relaxation, 3 runs (2 atoms): 8 to 13 s each on 4 vCPUs (Intel Xeon), summing to 33 s.", "VASP, vdW-DF3-opt2 relaxation, 3 runs (2 atoms): from 35 s (7×7×7 k-mesh, 3 steps) to 1.8 min (1,024 k-points, 5 steps) on 16 vCPUs, summing to 4.2 min.", "VASP, vdW-DF3-opt2 single point with band energies (2 atoms, 1,024 k-points, bands at 96 k-points): 87 s on 16 vCPUs (AMD EPYC).", "Together these used 2.0 vCPU-hours."]}}